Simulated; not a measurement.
{"formula": "HfNi5As", "space_group": "P4/mmm", "property": "optical response and colour of a metal", "method": {"name": "r²SCAN", "program": "dft", "known_error": "In our tests on 21 metals, its reflectance near 633 nm missed the measured one by 4 percentage points in the median, but by 19 to 28 in copper, TiN and AuAl₂, and in an earlier test by 38 in VN."}, "notes": ["The spectrum is that of independent particles, without local fields or spin–orbit coupling. The free electrons' damping isn't calculated, but taken as 0.1 eV. The transitions between bands are smeared by 0.1 eV, and their lifetimes, which would smooth peaks and dips, are left out.", "A reflectance is a flat surface's at normal incidence, and the colour is that of its mirror reflection in daylight. They and ε are means over polarisations. The film is free-standing and has that mean ε, and the sunlight is AM1.5G. The sphere is far smaller than the wavelength, and a value for a range is a mean over photon energy.", "The lowest plasmon is taken as the first energy at which ε₁ rises through zero with an ε₂ under 2, or under 5 if that zero is sharp. The strongest peak of energy loss can lie far higher. Over 8 eV ε₁ often grazes zero, so the plasmon can be many eV wide, and another zero could have counted. Its energy hasn't been tested against measurement."], "structure": {"cell": {"a": 3.718, "c": 6.543}, "sites": [["Hf", "1a", 0, 0, 0], ["Ni", "1c", 0.5, 0.5, 0], ["Ni", "4i", 0, 0.5, 0.2832], ["As", "1d", 0.5, 0.5, 0.5]], "relaxed_in": "r²SCAN", "starting_structure": "a calculated one from the Alexandria database"}, "values": {"unscreened_plasma_energy_of_free_electrons_eV": 2.58, "polarisation_of_plasmon_and_onset": "none, as they are those of the mean ε", "lowest_plasmon_eV": 16.97, "interband_onset_eV": null, "reflectance_percent": {"450 nm": 55, "550 nm": 60, "633 nm": 59, "650 nm": 58}, "permittivity_at_633_nm": {"ε1": 6.1, "ε2": 31}, "interband_ε2": {"0.5 eV": 33, "0.75 eV": 35, "1 eV": 34, "1.25 eV": 32, "1.5 eV": 37, "2 eV": 31, "3 eV": 15, "5 eV": 9.2}, "colour_CIELAB": {"L*": 81, "a*": -1, "b*": 4, "C*": 4}, "sunlight_absorbed_by_an_opaque_piece_percent": 42, "daylight_through_a_10_nm_film_percent": 15, "width_of_hyperbolic_range_eV": 0.0, "absorption_of_a_small_sphere_in_water_um2_per_um3": {"400 to 700 nm": 12, "700 to 1350 nm": 3.2}, "mean_interband_ε2_from_800_to_2500_nm": 34}, "ground_state": {"method": "r²SCAN", "program": "dft", "energy_above_hull_meV_per_atom": 53, "magnetic_order": "none"}, "notes_on_the_results": {"notes": ["The free electrons' plasma energy is 2.58 eV (2.6 across c and 2.5 along c). The mean ε₁ first rises through zero at 0.33 eV, but with an ε₂ of 43 that is too damped to count as a plasmon. The lowest zero that is sharp, or has little loss, is the plasmon at 16.97 eV.", "Up to 8 eV, the mean ε₂ of the transitions between bands has a local peak of 37 at 1.5 eV. It is already over 1 at 0.3 eV, the lowest energy that is looked at, so no onset is given. A clear window, in which it stays under 1 just above the plasmon, is looked for only where the plasmon lies under 5 eV.", "The absorption of a small sphere of it in water has no strong, clear peak between 0.5 and 5 eV, but rises to 57 μm² per μm³ by 5 eV. The sphere's plasmon needs ε₁ near −3.5 and a small ε₂.", "From 3.97 eV to 4.31 eV, ε₁ is negative for one polarisation and positive for another, and that is the widest of several such stretches. But to count as hyperbolic it has to be larger in size than ε₂ in both, and no such range is 0.05 eV wide. Within that stretch it comes nearest at 4.23 eV, where ε is −0.87 + 14i across c and 0.65 + 13i along c."]}, "run_times": {"this_property": ["r²SCAN single point with independent-particle optics (7 atoms, 640 k-points, 320-point k-mesh for the optics, 127 bands, k·p interpolation between the k-points): 60 s on 4 vCPUs (AMD EPYC)."]}}